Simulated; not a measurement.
{"formula": "C10H9AgF3N3O3S", "space_group": "P-1", "property": "effective masses", "method": {"name": "r²SCAN+rVV10 without spin–orbit coupling or phonons, as the bare bands' conductivity masses, averaged over each edge's carriers at 300 K", "program": "The DFT code and BoltzTraP2 26.3.1"}, "notes": ["A carrier's mass is the harmonic mean over directions.", "The distance to the next band is the least at one k-point, among the states within 0.1 eV of the edge.", "A density-of-states mass gives the effective density of states at 300 K, and can lie under the conductivity mass where a band isn't parabolic.", "Values are capped at 50 mₑ. A heavier mass is only rough, and the interpolation's noise can make it far too light.", "Coordinates of k are in the reciprocal axes of the conventional cell.", "The remaining notes are on the crystal's structure and ground state.", "r²SCAN+rVV10 puts Cu's and Ag's filled d levels too high, so such a compound's gap is typically 0.6 to 1.1 eV too narrow, and can close."], "caution": "Some of these results are doubtful; see the notes after them.", "values": {"electron_mass_mₑ": 4.4, "electron_masses_by_direction_mₑ": {"at 12° from [110]": 2.5, "at 15° from [1−10]": 3.7, "normal to the ab plane": "over 50"}, "electron_density_of_states_mass_mₑ": 4.7, "effective_density_of_conduction_states_at_300_K_per_cm3": 2.5e+20, "conduction_bottom_at": "zone-boundary point k = (−0.5, 0.5, 0.5)", "distance_to_the_next_conduction_band_eV": 0.38, "hole_mass_mₑ": "over 50", "hole_masses_by_direction_mₑ": {"at 5° from [1−10]": "over 50", "at 22° from [110]": "over 50", "at 15° from [111]": "over 50"}, "hole_density_of_states_mass_mₑ": 20, "effective_density_of_valence_states_at_300_K_per_cm3": 2.3e+21, "valence_top_at": "zone-boundary point k = (0, 0.5, −0.5)", "distance_to_the_next_valence_band_eV": 0.0}, "structure": {"cell": {"a": 7.599, "b": 7.922, "c": 11.637, "alpha": 89.06, "beta": 97.56, "gamma": 110.47}, "sites": [["Ag", "2i", 0.1601, 0.413, 0.2271], ["C", "2i", 0.1067, 0.8019, 0.163], ["C", "2i", 0.154, -0.0064, 0.1806], ["C", "2i", 0.1576, 0.642, 0.5998], ["C", "2i", 0.1948, 0.7529, 0.0655], ["C", "2i", 0.2033, 0.1643, 0.5975], ["C", "2i", 0.249, 0.8655, 0.974], ["C", "2i", 0.2887, 0.5378, 0.9875], ["C", "2i", 0.3262, 0.706, 0.5446], ["C", "2i", 0.3265, 0.8095, 0.8868], ["C", "2i", 0.3463, 0.6418, 0.8933], ["O", "2i", 0.3202, 0.2219, 0.8189], ["O", "2i", 0.4844, 0.8651, 0.3036], ["O", "2i", 0.505, 0.563, 0.3162], ["N", "2i", 0.0227, 0.5935, 0.6444], ["N", "2i", 0.1903, 0.1464, 0.1941], ["N", "2i", 0.2148, 0.5912, 0.0724], ["H", "2i", 0.0484, 0.2593, 0.8517], ["H", "2i", 0.1546, 0.749, 0.2438], ["H", "2i", 0.234, 0.9965, 0.9706], ["H", "2i", 0.313, 0.8009, 0.478], ["H", "2i", 0.3037, 0.4068, 0.9967], ["H", "2i", 0.3721, 0.8977, 0.8159], ["H", "2i", 0.4056, 0.5913, 0.8276], ["H", "2i", 0.4477, 0.7738, 0.6094], ["H", "2i", 0.35, 0.5935, 0.5046], ["S", "2i", 0.4065, 0.2488, 0.7128], ["F", "2i", 0.0745, 0.2419, 0.6068], ["F", "2i", 0.1185, 0.9862, 0.6052], ["F", "2i", 0.2595, 0.1977, 0.4927]], "relaxed_in": "r²SCAN+rVV10", "starting_structure": "a measured one from the Crystallography Open Database"}, "ground_state": {"method": "r²SCAN+rVV10", "program": "dft", "energy_above_hull_meV_per_atom": 324, "magnetic_order": "none"}, "notes_on_the_results": {"notes": ["Electrons, whose edge lies at the zone-boundary point k = (−0.5, 0.5, 0.5): 2.46 mₑ at 12° from [110], 3.72 at 15° from [1−10] and 1100 normal to the ab plane, with a harmonic mean of 4.44. Their density-of-states mass, with all bands and valleys, is 4.68 mₑ. At the edge's own wavevector, the next band lies 0.62 eV higher. Among the states within 0.1 eV of the edge, that vertical distance falls to about 0.38 eV.", "The valence band comes within 0.02 eV of its top at the zone-boundary point k = (−0.5, 0.5, 0.5) too.", "Holes, whose edge lies at the zone-boundary point k = (0, 0.5, −0.5): 67 mₑ at 5° from [1−10], 110 at 22° from [110] and 220 at 15° from [111], with a harmonic mean of 100. Their band comes within 0.02 eV of that edge at the zone-boundary point k = (−0.5, 0.5, 0.5), where the gap counts as direct. Their density-of-states mass, with all bands and valleys, is 20.4 mₑ. At the edge's own wavevector, the next band lies 0.03 eV lower. Among the states within 0.1 eV of the edge, that vertical distance falls to zero.", "The remaining notes are on the crystal's structure and ground state.", "Its volume ends 7% smaller than in the measured structure from which it began. The calculation leaves out thermal and zero-point expansion."], "on_the_method": {"known_error": "We have no test on bands as narrow as its electrons' and holes', whose masses depend strongly on the functional, and whose real carriers often hop as small polarons."}}, "run_times": {"this_property": ["r²SCAN+rVV10 single point with band energies, 5 runs (60 atoms, 18 k-points): from 21 s (bands at 46 k-points) to 84 s (bands at 320 k-points) on 16 vCPUs, summing to 4.5 min.", "BoltzTraP2, band interpolation and Boltzmann transport (60 atoms, 7 bands, 426 irreducible k-points): 5 s on 4 vCPUs (AMD EPYC).", "Together these used 73 vCPU-minutes."]}}